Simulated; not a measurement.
{"conductor": "Ag (fcc)", "space_group": "Fm-3m (225)", "shape": "a free-standing wire along [111]", "atoms_in_the_bare_cut's_repeat": "Ag10", "nominal_diameter_nm_at_r²SCAN's_lattice": 0.56, "series": ["The wires of Ag (fcc) along [111]"], "about": "The ballistic conductance counts the channels that are open along the current, with the atoms at rest. It's the most that this perfect periodic structure could pass, with ideal contacts, and isn't a resistivity: a real line conducts far less once it's longer than a mean free path, and roughness can scatter its surface's states most.", "method": "Plane-wave PAW DFT in VASP, in r²SCAN, PBEsol, RPBE and PBEsol+SOC, at 450 eV, with the datasets Ag, about 11 Å of vacuum and no dipole correction. The structure is r²SCAN's, and in PBEsol and RPBE it's scaled evenly to that method's own bulk volume, without being relaxed again. PBEsol+SOC adds spin–orbit coupling to PBEsol's converged potential, without further self-consistency. The self-consistent run, which gives the work function, has a Gaussian smearing of 0.06 eV, and k-points that span 60 Å or more. In its fixed potential we took the bands and their slopes at 39 k-points in r²SCAN, on a mesh that is 6 times as fine near the Fermi level. Our own script then continued each level linearly across its cell of that mesh, found the chemical potential at 300 K, and averaged the number of open channels over the electrons' energies. The bulk's values are calculated likewise, along the same direction. The nominal diameter and cross-section are those of a cylinder that holds the conductor's atoms at the bulk's mean volume for an atom. The excess energy is at 0 K, over as much of the bulk crystal as its atoms make. 1 fΩ m² is 10⁻¹⁵ Ω m², and one quantum is 77.5 µS.", "structure_found_by": "Of the round cuts of about this diameter through the crystal, we took the one that breaks the fewest bonds for its girth, by a count of bonds and not by DFT. It keeps r²SCAN's bulk lattice along its axis, in the shortest repeat. PBEsol relaxed all its atoms, both as cut and from a shaken start with no symmetry. The shaken one ended no lower, to within 5 meV, so r²SCAN then relaxed the other. Longer repeats and other packings weren't searched, so it needn't be the lowest form, and a real wire might reconstruct or break up. r²SCAN's relaxation has 0.1 eV of smearing, and k-points that span 40 Å or more. With those it also tried a start with parallel moments and one with mixed signs. No moment of 0.1 μB stayed that lowers the cell by 3 meV, so the final runs start with no spin. r²SCAN was also searched again with its final run's settings, from parallel and mixed moments, and the lowest settled state is taken if it's over 3 meV lower, in that method alone and with no further relaxation.", "tests": "Our sums gave free electrons' exact conductance within 1% in one, two and three dimensions, but they can miscount at a node or a small gap, usually upwards, unless the mesh there is very fine. Several metals' bulk conductances are within about 1% of those that a second code, our DFT code, gave by another method, and CoSi's and CuAl2's within 3%. A finer mesh moved most tested bulks' by at most about 1%. In six wires, of Cu, Ru, Mo, NiAl, CoSi and NbAs, a cutoff of 600 eV, 5 Å more vacuum or denser k-points in the self-consistent run moved r²SCAN's conductance by at most 1.3%, its excess energy by 0.2% and its work function by 0.09 eV (2%). Two other settings matter more. ", "lab_check": "The conductance hasn't been checked against measurements. The work functions missed our check, on 24 clean faces of ten elements, in films of 1.5 nm or more, against Derry, Kern and Worth's recommended values (as arXiv:1902.07811 quotes them). On average r²SCAN's were 0.28 eV (5.9%) off, PBEsol's 0.20 eV (4.2%) and RPBE's 0.41 eV (8.7%), mostly too low, where our mark was 5%. Their changes between faces were 38 to 43% off, against a mark of 35%, though about 89% had the right sign.", "doubts": ["Some of these results are doubtful; see the notes after them."], "results": {"r²SCAN": {"ballistic_conductance_along": {"[111]": {"in_quanta_of_2e2_over_h": 3.0, "per_area_of_the_cross_section_per_fOhm_m2": 0.955, "the_bulk's_per_fOhm_m2": 0.865, "over_the_bulk's": 1.1, "quanta_with_the_chemical_potential_shifted_by_eV": {"-0.2": 3.0, "-0.1": 3.0, "+0.1": 3.0, "+0.2": 2.95}, "conductivity_over_the_bulk's_if_all_states_had_one_lifetime": 0.985}}, "density_of_states_at_the_chemical_potential_per_eV_and_atom_of_the_conductor": 0.241, "the_bulk's_density_of_states": 0.258, "work_function_eV": 4.15, "excess_energy_eV_per_atom": 0.865, "excess_energy_per_nominal_surface_J_m2": 1.12}, "PBEsol": {"lengths_scaled_by": 0.9872, "ballistic_conductance_along": {"[111]": {"in_quanta_of_2e2_over_h": 3.0, "per_area_of_the_cross_section_per_fOhm_m2": 0.98, "the_bulk's_per_fOhm_m2": 0.881, "over_the_bulk's": 1.11, "quanta_with_the_chemical_potential_shifted_by_eV": {"-0.2": 3.0, "-0.1": 3.0, "+0.1": 3.0, "+0.2": 2.9}, "conductivity_over_the_bulk's_if_all_states_had_one_lifetime": 0.995}}, "density_of_states_at_the_chemical_potential_per_eV_and_atom_of_the_conductor": 0.247, "the_bulk's_density_of_states": 0.262, "work_function_eV": 4.29, "excess_energy_eV_per_atom": 0.92, "excess_energy_per_nominal_surface_J_m2": 1.22}, "RPBE": {"lengths_scaled_by": 1.0253, "ballistic_conductance_along": {"[111]": {"in_quanta_of_2e2_over_h": 3.0, "per_area_of_the_cross_section_per_fOhm_m2": 0.909, "the_bulk's_per_fOhm_m2": 0.826, "over_the_bulk's": 1.1, "quanta_with_the_chemical_potential_shifted_by_eV": {"-0.2": 3.0, "-0.1": 3.0, "+0.1": 2.99, "+0.2": 2.8}, "conductivity_over_the_bulk's_if_all_states_had_one_lifetime": 0.968}}, "density_of_states_at_the_chemical_potential_per_eV_and_atom_of_the_conductor": 0.268, "the_bulk's_density_of_states": 0.284, "work_function_eV": 4.04, "excess_energy_eV_per_atom": 0.549, "excess_energy_per_nominal_surface_J_m2": 0.67}, "PBEsol+SOC": {"lengths_scaled_by": 0.9872, "ballistic_conductance_along": {"[111]": {"in_quanta_of_2e2_over_h": 3.0, "per_area_of_the_cross_section_per_fOhm_m2": 0.98, "the_bulk's_per_fOhm_m2": 0.88, "over_the_bulk's": 1.11, "quanta_with_the_chemical_potential_shifted_by_eV": {"-0.2": 3.0, "-0.1": 3.0, "+0.1": 3.0, "+0.2": 2.89}, "conductivity_over_the_bulk's_if_all_states_had_one_lifetime": 0.996}}, "density_of_states_at_the_chemical_potential_per_eV_and_atom_of_the_conductor": 0.248, "the_bulk's_density_of_states": 0.263}}, "agreement_on_the_conductance_per_area": {"[111]": {"range_across_methods_as_percent_of_their_mean": 8, "it_is": "above the bulk's in every method"}}, "inside_the_wire": {"about": "In r²SCAN. The shares of the conductance along [111] weigh each state by its projections on the atoms' spheres, which favour d orbitals.", "a_bond_joins_atoms_of_the_ideal_cut_within_A": 3.48, "percent_of_the_bulk's_bonds_lost": 50, "mean_change_in_a_bond's_length_percent": -1.6, "widest_distance_across_between_nuclei_A": 4.5, "percent_of_atoms_that_lost_a_bond": 100, "percent_of_the_conductance_on_those": 100}, "structure_in_r²SCAN": {"repeat_A": [[7.1102, 0.0, 0.0]], "currents'_directions": {"[111]": [1.0, 0.0, 0.0]}, "atoms_A": [["Ag", 5.063, 3.344, 8.064], ["Ag", 2.047, 4.656, 5.793], ["Ag", 0.0, 2.683, 6.168], ["Ag", 0.0, 5.317, 7.689], ["Ag", 4.479, 3.276, 5.338], ["Ag", 2.631, 2.261, 7.096], ["Ag", 4.479, 5.739, 6.76], ["Ag", 2.631, 4.724, 8.518], ["Ag", -0.559, 5.115, 4.997], ["Ag", 0.559, 2.885, 8.86]]}, "notes_on_the_results": {"doubts": ["An atom moved by 0.7 Å from the ideal cut, so this has partly rebuilt itself, and may no longer have the named faces or the crystal's packing.", "In r²SCAN, PBEsol and RPBE the chemical potential is over 0.05 eV from the self-consistent run's Fermi level, so that run's k-points or smearing may be too coarse, and the work function may be as far off."]}, "run_times": ["r²SCAN relaxation of a bulk crystal, in VASP (1 atoms): 16 s on 16 vCPUs (Intel Xeon).", "r²SCAN bands of a bulk crystal, in VASP (1 atoms): 154 s on 16 vCPUs (AMD EPYC).", "PBEsol relaxation of a bulk crystal, in VASP, 2 runs (1 atoms): 5 to 8 s each on 16 vCPUs (Intel Xeon).", "PBEsol bands of a bulk crystal, in VASP (1 atoms): 69 s on 16 vCPUs (AMD EPYC).", "RPBE relaxation of a bulk crystal, in VASP, 2 runs (1 atoms): 6 to 12 s each on 16 vCPUs (Intel Xeon).", "RPBE bands of a bulk crystal, in VASP (1 atoms): 113 s on 16 vCPUs (Intel Xeon).", "PBEsol bands with spin–orbit coupling of a bulk crystal, in VASP (1 atoms): 325 s on 16 vCPUs (Intel Xeon).", "PBEsol relaxation of a wire, in VASP, 2 runs (10 atoms): 292 to 387 s each on 32 vCPUs (Intel Xeon).", "r²SCAN relaxation of a wire, in VASP (10 atoms): 70 s on 32 vCPUs (AMD EPYC).", "r²SCAN single point of a wire, in VASP, 4 runs (10 atoms): 116 to 335 s each on 32 vCPUs (AMD EPYC, Intel Xeon).", "r²SCAN bands of a wire, in VASP (10 atoms): 534 s on 32 vCPUs (Intel Xeon).", "r²SCAN single point of a bulk crystal, in VASP (1 atoms): 55 s on 16 vCPUs (Intel Xeon).", "PBEsol bands of a wire, in VASP (10 atoms): 1,059 s on 32 vCPUs (Intel Xeon).", "PBEsol single point of a bulk crystal, in VASP (1 atoms): 23 s on 16 vCPUs (Intel Xeon).", "RPBE bands of a wire, in VASP (10 atoms): 356 s on 32 vCPUs (AMD EPYC).", "RPBE single point of a bulk crystal, in VASP (1 atoms): 54 s on 16 vCPUs (AMD EPYC).", "PBEsol bands with spin–orbit coupling of a wire, in VASP (10 atoms): 805 s on 32 vCPUs (AMD EPYC)."]}